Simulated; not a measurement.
{"formula": "BaGa2Si2O8", "space_group": "C2/c", "property": "relaxed structure and ground state", "method": {"name": "r²SCAN+D3", "program": "dft", "in_general": "The crystal is relaxed with density functional theory in a plane-wave PAW code, using r²SCAN+D3, with spin. That is r²SCAN, a meta-GGA functional, with the D3(BJ) correction for dispersion forces. DFT starts from a learned potential's guess (PET-MAD or PET-OMat) where that lies near the starting structure, and from the starting structure too where the guess goes far. A few collinear magnetic orders are tried wherever a moment survives, and the relaxation keeps the starting symmetry unless such an order lowers it. All this is at 0 K, for perfectly ordered crystals, without zero-point energy, spin–orbit coupling or a Hubbard U. D3 adds an attraction between pairs of atoms, whose strength goes by their elements and their numbers of neighbours. It is used with Becke–Johnson damping and without its three-body term. D4 has one, but its pair terms differ too, since they depend on charges and have other fitted numbers. In the binding between layers, chains or molecules, that difference outweighed the triples in about half of 38 crystals that we compared. For some elements the pairs' strength can change abruptly with the number of neighbours, which put steps of up to 75 meV per atom in the energies of their measured crystals as we scaled the cells. Such steps turned up with Cr, Mn, Fe, Co, Ni, Ge, Mo, Tc, Ru, Pd, In, Sn, W, Re, Tl and Pb, though seldom with some of them."}, "structure": {"cell": {"a": 13.455, "b": 13.206, "c": 8.715, "beta": 100.88}, "sites": [["Ba", "8f", 0.1861, 0.2496, 0.2152], ["Ga", "8f", 0.0761, 0.1235, 0.5326], ["Ga", "8f", 0.13, 0.4341, 0.8851], ["Si", "8f", 0.0767, 0.362, 0.5192], ["Si", "8f", 0.1446, 0.0704, 0.9041], ["O", "8f", 0.0448, 0.3677, 0.9917], ["O", "8f", 0.0607, 0.1158, 0.9981], ["O", "8f", 0.1067, 0.2494, 0.4672], ["O", "8f", 0.1157, 0.4305, 0.3871], ["O", "8f", 0.1361, 0.0514, 0.3965], ["O", "8f", 0.1383, 0.3838, 0.6941], ["O", "8f", 0.142, 0.1196, 0.7336], ["O", "8f", 0.2502, 0.1161, 0.0039]], "relaxed_in": "r²SCAN+D3", "starting_structure": "a measured one from the Crystallography Open Database", "before_relaxation": {"space_group": "C2/c", "cell": {"a": 13.468, "b": 13.212, "c": 8.726, "beta": 100.88}, "sites": [["Ba", "8f", 0.1848, 0.2497, 0.2153], ["Ga", "8f", 0.0763, 0.1245, 0.5335], ["Ga", "8f", 0.1311, 0.4343, 0.8858], ["Si", "8f", 0.0763, 0.3628, 0.5206], ["Si", "8f", 0.144, 0.0694, 0.9024], ["O", "8f", 0.0448, 0.3687, 0.9911], ["O", "8f", 0.0597, 0.1175, 0.9943], ["O", "8f", 0.1061, 0.2502, 0.4688], ["O", "8f", 0.1159, 0.4308, 0.3897], ["O", "8f", 0.1349, 0.0521, 0.398], ["O", "8f", 0.1383, 0.3838, 0.6954], ["O", "8f", 0.1434, 0.1179, 0.7317], ["O", "8f", 0.2499, 0.1159, 0.0041]]}}, "values": {"volume_Å3_per_atom": 14.62, "density_g_per_cm3": 4.03, "formation_energy_eV_per_atom": -2.802, "band_gap_eV": 4.85, "least_direct_gap_eV": 4.86, "magnetic_order": "none"}, "measured": ["Measured at an unlisted temperature: a = 13.468 Å, b = 13.212 Å, c = 8.726 Å and β = 100.88° (Kroll et al., Acta Crystallographica B 34, 359, 1978; COD 2106371). The relaxed volume is 0.3% smaller. In the measured cell, the relaxed fractional coordinates put every atom within 0.04 Å of its measured place."], "notes_on_the_results": {"notes": ["Relaxed BaGa₂Si₂O₈: space group C2/c, 52 atoms in the primitive cell, 14.62 Å³ per atom, 4.03 g/cm³", "Neighbours: Ba has 9 O at 2.62 to 3.19 Å [1 more O at 3.54 Å]. Ga1 and Ga2 have 4 O at 1.80 to 1.84 Å [GaO₄, with angles of 97 to 116°]. Si1 and Si2 have 4 O at 1.61 to 1.63 Å [SiO₄ tetrahedron, angles 100 to 116°]. O1, O2, O3 and O7 have 1 Si at 1.62 to 1.63 Å, 1 Ga at 1.81 to 1.83 Å (Si–O–Ga 131 to 145°) and 1 Ba at 2.62 to 2.91 Å. O4, O5 and O6 have 1 Si at 1.61 to 1.63 Å, 1 Ga at 1.80 to 1.82 Å (Si–O–Ga 122 to 145°) and 1 Ba at 2.93 to 3.19 Å. O8 has 1 Si at 1.63 Å, 1 Ga at 1.84 Å (Si–O–Ga 137°) and 2 Ba at 2.80 and 2.85 Å. The shortest Ga–Si distance is 3.01 Å, Ba–Si 3.56 Å, Ba–Ga 3.69 Å and Ga–Ga 3.83 Å.", "Formation energy: −2.802 eV per atom, from bcc Ba (space group Im-3m), α-Ga (space group Cmce), Si (space group Fd-3m) and O₂ molecules.", "Magnetism: no moments survive from a start with parallel spins.", "Band gap (r²SCAN+D3): 4.85 eV, indirect, from the zone-boundary point k = (1, 0, 0) to Γ. The least direct gap is 4.86 eV, at Γ. Here k is in the reciprocal axes of the conventional cell."]}, "run_times": {"this_calculation": ["The learned potential PET-MAD, first guess at the structure, which DFT may not use (52 atoms): 23 s on 4 vCPUs (AMD EPYC).", "r²SCAN+D3 single point, 2 runs (52 atoms): 17 s (60 k-points) and 20 s (18 k-points, spin-polarised) on 16 vCPUs (AMD EPYC).", "r²SCAN+D3 relaxation (52 atoms, 18 k-points, 5 steps): 22 s on 16 vCPUs (Intel Xeon).", "r²SCAN+D3 single point with band energies, 2 runs (52 atoms, 18 k-points): 26 s (bands at 19 k-points) and 45 s (bands at 58 k-points) on 16 vCPUs.", "s-dftd3, D3 dispersion energies at several volumes (52 atoms): 1 s on 4 vCPUs (AMD EPYC).", "Together these used 36 vCPU-minutes."]}}